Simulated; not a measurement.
{"formula": "InN", "space_group": "P6_3mc", "property": "a dopant's or impurity's charge states, levels and formation energy", "of": {"defect": "K on In's site"}, "series": ["Guests on In's site in InN (P6_3mc)", "K on In's site in different crystals"], "results": {"r²SCAN": {"method": {"name": "r²SCAN supercell at one k-point, searched from several starting structures in PBEsol, corrected for its size, and set against HSE06's band edges", "program": "VASP 6.6.1 for the supercells and the alignment of the band edges, and our DFT code for the host's permittivities, gap in HSE06 and competing phases, with our own scripts for the search, the relaxations and the size correction", "known_error": "As it's run here, against 16 measured levels of s and p elements on a site (12 in Si or Ge), this method was 0.09 eV off on average, or 7% of the gap (34% at worst), where guessing mid-gap is 31% off. That passed our mark. It gave no value for 2 more. For impurities of all sorts it missed our pass mark in Ge, since it lacked over a fifth of the levels and it often mistook the change from one guest to another: 29 levels were 24% of the gap off on average, and mostly too high. The tests of the method as it's run here weren't blind: the calculation, and our rules for which values count, were refined after results on those cases had been seen, though nothing was fitted to them. Formation energies were checked only for 8 interstitial 3d metals in Si, and were 0.43 eV (16%) from measured ones on average, and mostly too low.", "formation_energies": "They are VASP's, all raised by 0.01 eV, which is our DFT code's difference from it on single points at a charge of +1, each with its own elements. That is because VASP's PAW files here are lighter."}, "values": {"host_band_gap_in_HSE06_eV": 0.68, "stable_charges": null, "transition_levels": [{"charges": "+3/+2", "above_valence_band_eV": null, "below_conduction_band_eV": null}], "formation_energy_with_fermi_level_at_valence_band_top_eV": {"+4": 4.74, "+3": 4.64, "+2": null}, "formation_energy_with_fermi_level_in_mid_gap_eV": null, "growth_for_these_energies": {"chemical_potentials_from_elements_at_0_K_eV": {"K": -1.32, "In": 0.0}, "in_equilibrium_with": ["elemental In", "solid KIn₇ (structure by analogy)"]}, "unpaired_electrons": {"+3": 1}}, "bader_charges": {"method": "Bader's partition of r²SCAN's density in our DFT code, on VASP's structures and spins, in units of e. They are usually much smaller than formal charges.", "by_the_cell's_charge": {"+1": {"guest": 0.78, "atom_that_it_replaces": 1.55, "nearest_neighbours": [{"element": "N", "count": 4, "mean_charge": -1.3, "in_the_perfect_crystal": -1.55}]}, "0": {"guest": 0.76, "atom_that_it_replaces": 1.55, "nearest_neighbours": [{"element": "N", "count": 4, "mean_charge": -1.4, "in_the_perfect_crystal": -1.55}]}}}, "second_code": {"method": "Our DFT code repeated the stable states in r²SCAN as single points on VASP's structures and spins, with its own PAW files and its own energies of the elements. It then searched each for a lower electronic state, with the spin free and the atoms held. The structures, the band edges, any change in a larger supercell and any hydrogen-like estimate are taken from the first calculation, so those aren't checked. For a localised carrier only the closed shell at its structure was repeated, since its energy is taken from that.", "search_by_charge": {"+1": "It found no state more than 0.05 eV lower.", "0": "It found no state more than 0.05 eV lower."}}}, "HSE06": {"method": {"name": "HSE06 supercell at one k-point, with the atoms relaxed from where r²SCAN left them after a search in PBEsol, and corrected for its size", "program": "Our DFT code, after the semilocal runs in VASP 6.6.1, with our own scripts for the search, the relaxations and the size correction", "known_error": "As it's run here, against 18 measured levels of s and p elements on a site (13 in Si or Ge), this method was 0.08 eV off on average, or 9% of the gap (36% at worst), and mostly too high, where guessing mid-gap is 32% off. That passed our mark. For impurities of all sorts it missed our pass mark in Ge, since it lacked over a fifth of the levels and it often mistook the change from one guest to another: 30 levels were 24% of the gap off on average, and mostly too high. The tests of the method as it's run here weren't blind: the calculation, and our rules for which values count, were refined after results on those cases had been seen, though nothing was fitted to them."}, "values": {"host_band_gap_eV": 0.68, "stable_charges": null, "transition_levels": [{"charges": "+3/+1", "above_valence_band_eV": null, "below_conduction_band_eV": null}, {"charges": "+1/0", "above_valence_band_eV": null, "below_conduction_band_eV": null}]}}, "DD-RSH-CAM": {"method": {"name": "DD-RSH-CAM supercell at one k-point, with the atoms relaxed from where r²SCAN left them after a search in PBEsol, and also from where the other hybrid did, and corrected for its size", "program": "Our DFT code, after the semilocal runs in VASP 6.6.1, with our own scripts for the search, the relaxations and the size correction", "known_error": "As it's run here, against 16 measured levels of s and p elements on a site (13 in Si or Ge), this method was 0.10 eV off on average, or 10% of the gap (42% at worst), and mostly too high, where guessing mid-gap is 31% off. That passed our mark. It gave no value for 2 more. For impurities of all sorts it missed our pass mark in Ge, since it lacked over a fifth of the levels and it often mistook the change from one guest to another: 30 levels were 23% of the gap off on average, and mostly too high. The tests of the method as it's run here weren't blind: the calculation, and our rules for which values count, were refined after results on those cases had been seen, though nothing was fitted to them."}, "values": {"host_band_gap_eV": 0.68, "stable_charges": null, "transition_levels": [{"charges": "+4/+3", "above_valence_band_eV": 0.18, "below_conduction_band_eV": 0.5}, {"charges": "+3/+1", "above_valence_band_eV": null, "below_conduction_band_eV": null}, {"charges": "+1/0", "above_valence_band_eV": null, "below_conduction_band_eV": null}], "capture_of_a_carrier": {"charge_before": 3, "captures": "hole", "zero_phonon_line_eV": 0.18, "relaxation_energy_eV": 1.01, "mean_phonon_energy_meV": 126, "huang_rhys_factor": null, "classical_barrier_to_nonradiative_capture_eV": 0.17, "emission_peak_if_radiative_eV": null, "emission_width_at_300_K_eV": null}}}}, "agreement": "This defect has settled charges or levels only in DD-RSH-CAM, so no other functional confirms them.", "explaining_quantities": {"about": "These are for the first supercell, and the charges that came out stable, except those whose energy is only an estimate. Each functional relaxes from the last one's structure, and stops once it's predicted to gain under 8 meV more (16 in r²SCAN, after its first step), so distances may be a few hundredths of an Å off its own minimum, or still the last one's. One k-point can split bonds that should be equal, by as much as 6% for a soft centre in a narrow gap, and so a splitting of that size doesn't show a real distortion. A guest's move off its site may be false too. Orbitals are Kohn–Sham ones at the supercell's one k-point, which misses the band edges, and count from that functional's own valence-band top with no correction for the cell's charge, so they aren't transition levels. The nearest atoms needn't all be bonded.", "host_band_edges_on_r²SCAN's_structure_with_the_mean_potentials_aligned": {"r²SCAN": {"valence_band_top_eV": 0.0, "conduction_band_bottom_eV": 0.08}, "HSE06": {"valence_band_top_eV": -0.49, "conduction_band_bottom_eV": 0.19}}, "host_static_permittivity_in_HSE06_principal_values": [12.0, 12.0, 13.5], "r²SCAN": {"moments_and_shares": "within VASP's atomic spheres", "nearest_atoms_of_the_replaced_atom_Å": {"N": [2.16, 2.16, 2.16, 2.17]}, "by_charge": {"+3": {"is_settled": false, "nearest_atoms_Å": {"N": [2.5, 2.52, 2.65, 3.13]}, "guest_off_its_site_Å": 0.83, "largest_move_of_a_host_atom_Å": 2.59, "percent_of_the_trapped_carrier_on_the_guest": 3}, "+1": {"is_settled": false, "nearest_atoms_Å": {"N": [2.5, 2.51, 2.51, 2.57]}, "guest_off_its_site_Å": 0.02, "largest_move_of_a_host_atom_Å": 0.41, "the_cell's_moment_μB": 3, "moment_on_the_guest_μB": 0.08, "highest_filled_orbital": {"eV": -0.11, "percent_on_the_guest": 10}, "lowest_empty_orbital": {"eV": 0.4, "percent_on_the_guest": 9}}, "0": {"is_settled": false, "nearest_atoms_Å": {"N": [2.5, 2.51, 2.51, 2.54]}, "guest_off_its_site_Å": 0.09, "largest_move_of_a_host_atom_Å": 0.4, "the_cell's_moment_μB": 2, "moment_on_the_guest_μB": 0.05, "highest_filled_orbital": {"eV": 0.09, "percent_on_the_guest": 5}, "lowest_empty_orbital": {"eV": 0.44, "percent_on_the_guest": 8}}}}, "HSE06": {"moments_and_shares": "Hirshfeld's and Voronoi's, in our DFT code", "nearest_atoms_of_the_replaced_atom_Å": {"N": [2.16, 2.16, 2.16, 2.17]}, "by_charge": {"+3": {"is_settled": false, "nearest_atoms_Å": {"N": [2.49, 2.49, 2.64], "In": [3.1]}, "guest_off_its_site_Å": 0.81, "largest_move_of_a_host_atom_Å": 2.91, "the_cell's_moment_μB": 1, "moment_on_the_guest_μB": 0.01, "highest_filled_orbital": {"eV": 0.0, "percent_on_the_guest": 1}, "lowest_empty_orbital": {"eV": 1.69, "percent_on_the_guest": 5}}, "+1": {"is_settled": false, "nearest_atoms_Å": {"N": [2.49, 2.51, 2.52, 2.57]}, "guest_off_its_site_Å": 0.1, "largest_move_of_a_host_atom_Å": 0.42, "the_cell's_moment_μB": 3, "moment_on_the_guest_μB": 0.13, "highest_filled_orbital": {"eV": -0.02, "percent_on_the_guest": 4}, "lowest_empty_orbital": {"eV": 1.23, "percent_on_the_guest": 6}}, "0": {"is_settled": false, "nearest_atoms_Å": {"N": [2.5, 2.52, 2.52, 2.56]}, "guest_off_its_site_Å": 0.1, "largest_move_of_a_host_atom_Å": 0.4, "the_cell's_moment_μB": 2, "moment_on_the_guest_μB": 0.08, "highest_filled_orbital": {"eV": 0.28, "percent_on_the_guest": 5}, "lowest_empty_orbital": {"eV": 1.17, "percent_on_the_guest": 5}}}}, "DD-RSH-CAM": {"moments_and_shares": "Hirshfeld's and Voronoi's, in our DFT code", "nearest_atoms_of_the_replaced_atom_Å": {"N": [2.16, 2.16, 2.16, 2.17]}, "by_charge": {"+4": {"is_settled": false, "nearest_atoms_Å": {"N": [2.49, 2.57, 2.61], "In": [3.11, 3.11]}, "guest_off_its_site_Å": 0.9, "largest_move_of_a_host_atom_Å": 2.59, "the_cell's_moment_μB": 0, "highest_filled_orbital": {"eV": -0.18, "percent_on_the_guest": 2}, "lowest_empty_orbital": {"eV": 1.8, "percent_on_the_guest": 4}}, "+3": {"is_settled": false, "nearest_atoms_Å": {"N": [2.48, 2.49, 2.65], "In": [3.12]}, "guest_off_its_site_Å": 0.79, "largest_move_of_a_host_atom_Å": 2.91, "the_cell's_moment_μB": 1, "moment_on_the_guest_μB": 0.01, "highest_filled_orbital": {"eV": -0.04, "percent_on_the_guest": 1}, "lowest_empty_orbital": {"eV": 1.85, "percent_on_the_guest": 5}}, "+1": {"is_settled": false, "nearest_atoms_Å": {"N": [2.48, 2.51, 2.51, 2.57]}, "guest_off_its_site_Å": 0.14, "largest_move_of_a_host_atom_Å": 0.42, "the_cell's_moment_μB": 3, "moment_on_the_guest_μB": 0.13, "highest_filled_orbital": {"eV": -0.06, "percent_on_the_guest": 4}, "lowest_empty_orbital": {"eV": 1.71, "percent_on_the_guest": 6}}}}}, "structure": {"host": {"relaxed_in": "r²SCAN", "relaxed_by": "our DFT code", "cell": {"a": 3.547, "c": 5.722}, "sites": [["In", "2b", "1/3", "2/3", 0], ["N", "2b", "1/3", "2/3", 0.3794]], "starting_structure": "a measured one from the Crystallography Open Database"}, "defect_in_r²SCAN": {"supercell_vectors_Å": [[10.642, 0.0, 0.0], [5.321, 9.217, 0.0], [0.0, 0.0, 11.444]], "the_16_nearest_atoms_from_the_guest_by_charge_Å": {"+3, not settled": [["N", -0.76, 2.12, -1.08], ["N", -1.53, -1.38, -1.45], ["N", -0.74, -0.02, 2.54], ["N", -2.64, -1.07, -1.31], ["In", 3.13, 0.13, -0.21], ["In", 1.06, -1.1, 2.75], ["In", 0.94, 3.08, -0.36], ["N", 2.74, -0.04, 1.85], ["In", -0.79, 2.11, 2.56], ["N", 2.75, 2.02, -1.01], ["In", 1.03, -3.44, -0.16], ["N", 1.0, 3.06, 1.8], ["N", 0.99, -3.09, 1.9], ["In", -2.55, -1.06, 2.66], ["In", -0.79, 2.09, -3.19], ["In", -2.47, 3.02, -0.33]], "+1, not settled": [["N", -2.05, -1.18, -0.81], ["N", 2.05, -1.2, -0.82], ["N", -0.02, 2.37, -0.82], ["N", -0.03, -0.01, 2.57], ["N", -0.03, -0.02, -3.53], ["In", 3.58, 0.02, 0.01], ["In", 1.8, 3.1, 0.01], ["In", 1.77, -1.05, -2.95], ["In", 1.82, -1.08, 2.91], ["In", -0.03, 2.06, -2.95], ["In", 1.76, -3.14, 0.01], ["In", -1.8, -3.12, 0.0], ["In", -3.61, 0.01, 0.0], ["In", -1.84, 3.1, 0.01], ["In", -1.83, -1.06, -2.93], ["In", -0.03, 2.12, 2.93]], "0, not settled": [["N", -2.06, -1.19, -0.76], ["N", 2.1, -1.17, -0.75], ["N", 0.04, 2.4, -0.75], ["N", 0.03, 0.01, 2.54], ["N", 0.02, 0.0, -3.48], ["In", -1.78, -1.03, -2.88], ["In", 0.03, 2.08, -2.87], ["In", 1.83, -1.03, -2.86], ["In", -3.56, 0.03, 0.1], ["In", -1.75, -3.11, 0.1], ["In", 1.82, -3.09, 0.1], ["In", -1.77, 3.12, 0.1], ["In", -1.75, -1.01, 2.98], ["In", 3.61, 0.03, 0.1], ["In", 1.84, 3.11, 0.1], ["In", 1.8, -1.01, 2.98]]}}}, "notes": {"on all the methods": ["Charges from +4 to −2 were calculated, in a supercell of 72 atoms whose images lie 10.6 Å apart. There, at one mean-value k-point, away from Γ, VASP relaxed 81 defect structures with PBEsol, and then, with r²SCAN, the best at each charge that the defect held. A relaxation stops, often at its first step in the second functional, once it is predicted to gain under 4 meV more in the first or 8 meV in the second (16 after its first step), and that gain is counted. One that runs out of steps may have up to 50 meV left. The size correction (after Kumagai and Oba) uses a static permittivity of 12.0 to 13.5 by axis, from our DFT code's perturbation theory with HSE06. That permittivity may not be converged. Of the structures in PBEsol, 36 began from random distortions, at charges of +4, +3, +1, 0 and −1, and 24 of these came to no usable end. Where PBEsol left other forms near the best there, the lowest few were relaxed in r²SCAN too. Last, eleven in PBEsol began from the best structure of a nearby charge. That stage found no clearly lower state that is counted.", "With r²SCAN, VASP also ran the states that are stable or nearly so in a larger supercell, of 140 atoms whose images lie 13.6 Å apart, but not every run there finished and came to rest. So they all keep the first cell's energies.", "Only the nearest neighbours are listed, so longer bonds may be left out.", "Every value leaves out spin–orbit coupling.", "The host was relaxed with its symmetry kept. On a coarser k-mesh that both codes took, VASP's gap with the supercell's PAW files differs from our DFT code's in HSE06 by −0.010 eV (−1.4%), and in DD-RSH-CAM by +0.002 eV (+0.3%).", "DD-RSH-CAM's share of exact exchange comes from the electronic permittivity in HSE06, since r²SCAN nearly closes the gap, and wasn't made self-consistent. Fitted to the screening in the random-phase approximation on r²SCAN's bands, its inverse range is 1.35 Å⁻¹.", "The search can still miss a lower structure. In 91 settled defects of a random sample, twelve further random starting structures at each charge that they held lowered the least energy at some Fermi level by over 0.1 eV in 11, in r²SCAN's first supercell. The median of those falls was 0.4 eV (17% of the gap), and the largest 1.9 eV. Counting unstable charges too, 27 of 424 states fell by over 0.1 eV. This record's values include no such further random structures.", "These energies are the first supercell's alone, at one k-point. ", "To scale any error here, 0.1 eV is 15% of this crystal's gap in HSE06. The tests and other runs of ours that the methods' notes cite mostly used earlier builds of the programs."], "on r²SCAN": ["Aligned by the mean electrostatic potential, HSE06's valence-band top lies 0.49 eV below r²SCAN's, and its conduction-band bottom 0.11 eV above r²SCAN's, whose gap is 0.08 eV with the supercell's settings. Unless it is said below, a deep level stays put while those edges move, so its depth changes by that edge's shift.", "The level (+3/+2) isn't given: a further electron may well be held like the one before it, but this method can't show how deeply.", "At a charge of 0, with two unpaired electrons and 69% of the atoms' spin on three N, it has 4 N at 2.50 to 2.54 Å, where In had 4 N at 2.16 Å. At a charge of +1, with three unpaired electrons and 73% of the atoms' spin on four N, it has 4 N at 2.50 to 2.57 Å, where In had 4 N at 2.16 Å. At a charge of +4, it has 4 N at 2.48 to 3.02 Å, where In had 4 N at 2.16 Å, and lies 0.9 Å off the site, and one N atom has moved 2.4 Å off its site, and two N have formed a bond of 1.14 Å. At a charge of +3 the defect has the localised electron. 40% of its orbital is on one N, with 33% on another N nearby. The first N's bond to K, of 2.48 Å, lengthens by 0.04 Å.", "At a charge of +2 it or the atoms near it can rearrange, but the best such structure that was found misses being stable by 0.56 eV where it comes nearest: it has 4 N at 2.50 to 2.73 Å, where In had 4 N at 2.16 Å, and lies 0.8 Å off the site, and 2 N atoms have moved 1.3 to 1.4 Å off their sites, and two N have formed a bond of 1.24 Å.", "By these energies the crystal can't form from N₂ at 1000 K and 1 bar (−1.03 eV for N), so the growth that needs the least of that gas is taken, whether or not it is the best.", "No sure result came of the search for a distortion that traps an electron at a charge of +4, so a lower state at a charge of +3 may have been missed.", "These further numbers aren't settled. By r²SCAN's own states, at +4, +3, +2, +1, 0, −1 and −2, without the trapped one, (+4/+1) lies 0.07 eV above the valence-band top, and the metastable (+3/+2) lies 0.19 eV below the conduction-band bottom.", "Whether a charge more negative than +2 is stable isn't known, since that turns on an energy that this method can't give.", "These numbers aren't settled, and are only for information. The charges that came out stable are +3, +1 and 0. With the Fermi level at the valence-band top, the formation energy came out at 5.27 eV or less at a charge of +2, 4.96 eV at +1, 5.52 eV at 0, 6.52 eV at −1 and 7.88 eV at −2. A bound isn't a run's energy, but that of the next charge with a weakly bound carrier added. Counted from the valence-band top, the runs put the level (+3/+1) at 0.16 eV and the level (+1/0) at 0.56 eV. In mid-gap the formation energy came out at 5.30 eV.", "The supercell's shape and volume were held, and the strain around this K reaches its images, so the formation energies may be too high or too low.", "The size correction reaches 2.0 eV, so the energy at a charge of +4 is less sure.", "The chemical potentials rest on energies at 0 K in r²SCAN, by our DFT code, of the elements, the host and any competing phases, each relaxed within its symmetry and searched for lower magnetic states in small cells. Those phases were picked from lists of known and predicted crystals by earlier calculations and learned potentials' estimates, so one may have been missed. Unmeasured cells that seem to be only the host with a little of the guest weren't counted.", "The potentials depend on a compound of which our lists have no measured structure. If it isn't really so stable, the defect would usually cost less.", "This K has no valence electron left to give once the defect's charge is −2, so at +4 the further holes are on the host's atoms."], "on HSE06": ["Our DFT code then relaxed the perfect cell and ten of the defect's structures in HSE06, on the same lattice. The perfect cell's atoms hardly moved. The valence-band top and the gap of 0.68 eV are HSE06's by our DFT code for the crystal's own cell, whose atoms were relaxed likewise, but on a k-mesh and with its symmetry kept. That hardly changed the gap.", "At each structure's end our DFT code searched for a lower electronic state, with the net spin free. The atoms were held in that search, so it can miss a state that is lower only once they have moved. For the states that count it found none more than 0.03 eV lower.", "As the Fermi level rises through the gap, the defect's charge seems to go from +3 to +1, then 0. (+3/+1) isn't settled: at a charge of +2, a further electron may well be held like the one before it, but this method can't show by how much. Whatever that state's energy, the charges +3 and +1 cross 0.52 eV above the valence-band top and 0.15 eV below the conduction-band bottom. The charge of +1 may not be stable at all, since the state at a charge of +2 may lie lower. (+1/0) isn't settled, and came out 0.54 eV above the valence-band top and 0.14 eV below the conduction-band bottom. No negative state was found to be stable in the gap (though the crossing (0/−1) lies only 0.12 eV inside the conduction band).", "Counting from the valence-band top, the study from r²SCAN's energies, in the same gap, has (+3/+1) unsettled at 0.16 eV; (+1/0) at 0.56 eV. That study's energy at a charge of +3 isn't plain r²SCAN's, whose self-interaction tends to spread a carrier. The trapped electron's energy is taken from its orbital, as calculated in the same structure without that carrier. Not all of that study's levels are settled.", "At a charge of 0, with two unpaired electrons and 76% of the atoms' spin on three N, it has 4 N at 2.50 to 2.56 Å, where In had 4 N at 2.16 Å. At a charge of +1, with three unpaired electrons and 73% of the atoms' spin on three N, it has 4 N at 2.49 to 2.57 Å, where In had 4 N at 2.16 Å. At a charge of +3, with one unpaired electron and 72% of the atoms' spin on two N, it has 3 N at 2.49 to 2.64 Å, where In had 4 N at 2.16 Å (of which 1 N is now 3.11 Å away), and lies 0.8 Å off the site, and one N atom has moved 2.9 Å off its site, and two N have formed a bond of 1.16 Å.", "At a charge of +4 it can rearrange, but the best such structure that was found misses being stable by 0.06 eV where it comes nearest: it has 3 N at 2.50 to 2.62 Å, where In had 4 N at 2.16 Å (of which 1 N is now 3.11 Å away), and lies 0.9 Å off the site, and one N atom has moved 2.6 Å off its site, and two N have formed a bond of 1.09 Å.", "The defect's own relaxation in HSE06 gained 0.20 eV at +4, 0.40 eV at +3, 0.04 eV at +2, 0.08 eV at +1, 0.03 eV at 0, 0.10 eV at −1 and 0.03 eV at −2. With self-interaction taken out, the study in r²SCAN traps an electron 0.78 eV from the conduction-band bottom, at a charge of +3. Methods can differ by half an eV or more on such a carrier, even on one structure.", "No sure result came of the search for a distortion that traps an electron at a charge of +4, so a lower state at a charge of +3 may have been missed.", "These further numbers aren't settled. By HSE06's own states, at +4, +3, +2, +1, 0, −1 and −2, (+3/+2) lies 0.33 eV inside the conduction band.", "The search can miss holes that are trapped on separate anions, and the hybrid was given a further start for them only where its notes say so, on one choice of atoms. So a state with several holes may lie lower than any here, by some tenths of an eV or more, which would move or add levels on the valence band's side."], "on DD-RSH-CAM": ["Our DFT code then relaxed the perfect cell and eleven of the defect's structures in DD-RSH-CAM, on the same lattice. The perfect cell's atoms hardly moved. The valence-band top and the gap of 0.68 eV are DD-RSH-CAM's by our DFT code for the crystal's own cell, whose atoms were relaxed likewise, but on a k-mesh and with its symmetry kept. That hardly changed the gap. DD-RSH-CAM's share of exact exchange falls from 100% at short range to 14% at long range, which is the inverse of the crystal's electronic permittivity, and is half way between at 0.4 Å.", "At each structure's end our DFT code searched for a lower electronic state, with the net spin free. The atoms were held in that search, so it can miss a state that is lower only once they have moved. For the states that count it found none more than 0.03 eV lower.", "At a charge of −1 the defect was also relaxed from the structure and spin that it has in HSE06, which gave no clearly lower state that it holds tightly.", "As the Fermi level rises through the gap, the defect's charge seems to go from +4 to +3, then +1, then 0. (+4/+3) lies 0.18 eV above the valence-band top and 0.50 eV below the conduction-band bottom. (+3/+1) isn't settled: at a charge of +2, a further electron may well be held like the one before it, but this method can't show by how much. Whatever that state's energy, the charges +3 and +1 cross 0.63 eV above the valence-band top and 0.05 eV below the conduction-band bottom. The charge of +1 may not be stable at all, since the state at a charge of +2 may lie lower. (+1/0) isn't settled: at a charge of 0, a further electron may well be held like the one before it, but this method can't show by how much. It isn't known whether the defect can turn negative.", "Counting from the valence-band top, the study from r²SCAN's energies, in HSE06's gap of 0.7 eV, has (+3/+1) unsettled at 0.16 eV; (+1/0) at 0.56 eV. That puts (+1/0) 0.12 eV below HSE06's conduction-band bottom. That study's energy at a charge of +3 isn't plain r²SCAN's, whose self-interaction tends to spread a carrier. The trapped electron's energy is taken from its orbital, as calculated in the same structure without that carrier. Not all of that study's levels are settled.", "At a charge of +1, with three unpaired electrons and 76% of the atoms' spin on three N, it has 4 N at 2.48 to 2.57 Å, where In had 4 N at 2.16 Å. At a charge of +3, with one unpaired electron and 73% of the atoms' spin on two N, it has 3 N at 2.48 to 2.65 Å, where In had 4 N at 2.16 Å (of which 1 N is now 3.12 Å away), and lies 0.8 Å off the site, and one N atom has moved 2.9 Å off its site, and two N have formed a bond of 1.16 Å. At a charge of +4, it has 3 N at 2.49 to 2.61 Å, where In had 4 N at 2.16 Å (of which 1 N is now 3.11 Å away), and lies 0.9 Å off the site, and one N atom has moved 2.6 Å off its site, and two N have formed a bond of 1.08 Å.", "The defect's own relaxation in DD-RSH-CAM gained 0.27 eV at +4, 0.38 eV at +3, 0.25 eV at +2, 0.11 eV at +1, 0.14 eV at 0, 0.08 eV at −1 and 0.02 eV at −2. With self-interaction taken out, the study in r²SCAN traps an electron 0.78 eV from the conduction-band bottom, at a charge of +3. Methods can differ by half an eV or more on such a carrier, even on one structure.", "At a charge of +3 the defect can capture a hole from the valence-band top, which frees 0.18 eV. The atoms then move, by 5.2 amu^½ Å in mass-weighted distance, and give 1.01 eV to phonons, which is more than that, so it gives off no light. Of that relaxation, 0.08 eV is the correction for the cell's size, mostly for the ions' polarisation beyond it. The motion and its forces are only those within the cell. By the forces that set off that motion, the phonons' mean energy is 126 meV. The two states' parabolas cross 0.17 eV up, which is the classical barrier to capture without light. Any error in DD-RSH-CAM's gap passes into these energies. Stiff modes rule the phonons' mean energy, and far softer ones the atoms' motion, so that Huang–Rhys factor can't be trusted. This hybrid's light, as it's calculated here, wasn't checked against measurement. This capture's relaxation rests on one k-point in the first supercell, and has no usable check on more. ", "That near the valence-band top, and at so high a charge, (+4/+3) may not lie in the gap at all, given the error of the correction for the cell's size. No sure result came of the search for a distortion that traps an electron at a charge of +4, so a lower state at a charge of +3 may have been missed.", "These further numbers aren't settled. By DD-RSH-CAM's own states, at +4, +3, +2, +1, 0, −1 and −2, (+1/0) lies 0.10 eV inside the conduction band, and (+3/+2) lies 0.54 eV inside the conduction band.", "The search can miss holes that are trapped on separate anions, and the hybrid was given a further start for them only where its notes say so, on one choice of atoms. So a state with several holes may lie lower than any here, by some tenths of an eV or more, which would move or add levels on the valence band's side.", "This K has no valence electron left to give once the defect's charge is −2, so at +4 the further holes are on the host's atoms."]}, "run_times": ["HSE06 single point, with a search for lower states, in our DFT code (72 atoms): 283 s on 8 vCPUs (AMD EPYC).", "HSE06 relaxation, with a search for lower states, in our DFT code, 11 runs (72 atoms): 118 to 3,454 s each on 8 vCPUs (AMD EPYC, Intel Xeon).", "HSE06 band edges of the host in our DFT code (4 atoms): 7 s on 16 vCPUs (AMD EPYC).", "HSE06 relaxation of the host's own cell in our DFT code (4 atoms): 11 s on 8 vCPUs (AMD EPYC).", "DD-RSH-CAM single point, with a search for lower states, in our DFT code, 2 runs (72 atoms): 257 to 389 s each on 8 vCPUs (AMD EPYC, Intel Xeon).", "DD-RSH-CAM relaxation, with a search for lower states, in our DFT code, 12 runs (72 atoms): 257 to 9,892 s each on 8 vCPUs (AMD EPYC, Intel Xeon).", "DD-RSH-CAM band edges of the host in our DFT code, 2 runs (4 atoms): 10 to 19 s each on 16 vCPUs (AMD EPYC, Intel Xeon).", "DD-RSH-CAM relaxation of the host's own cell in our DFT code (4 atoms): 12 s on 8 vCPUs (AMD EPYC).", "HSE06 single point of a reference in our DFT code, 2 runs (1 atoms): 24 to 30 s each on 8 vCPUs (AMD EPYC).", "r²SCAN single point, with a search for lower states, in our DFT code, 4 runs (72 atoms): 39 to 273 s each on 8 vCPUs (AMD EPYC, Intel Xeon).", "r²SCAN single point of a reference in our DFT code, 2 runs (1 atoms): 5 s each on 8 vCPUs (AMD EPYC)."]}